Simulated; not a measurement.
{"material": "amorphous Ge₁₅S₄₀Te₂₉Se₁₆", "nominal_atomic_percent": {"Ge": 15.0, "S": 40.0, "Se": 16.0, "Te": 29.0}, "how_its_cells_were_made": "A learned potential (a NEP) cooled 6 melts of about 100 atoms (starting temperature 1200 K) at 0.7 K/ps, under 0.3 GPa, and another, PET-MAD, annealed them. VASP, in r²SCAN+rVV10 without spin, then relaxed each glass's atoms and volume at 0 K. The melts were cooled under a load, which was chosen to bring six trial glasses near their measured densities. So fast a quench leaves more disorder than a real glass has, and the composition may really crystallise or unmix.", "cell": "Number 4 of 6. One cell's values scatter about the glass's.", "atoms_in_the_cell": {"Ge": 15, "S": 40, "Se": 16, "Te": 29}, "structure": {"method": "A learned potential's quench, last relaxed in r²SCAN+rVV10 by our DFT code.", "cubic_cell_side_angstrom": 14.452, "positions_angstrom": {"Ge": [[8.61, 11.81, 7.74], [1.13, 1.18, 12.8], [9.87, 5.7, 0.73], [9.89, 9.15, 9.93], [3.06, 2.22, 10.15], [12.12, 2.18, 5.65], [2.05, 4.77, 8.19], [0.68, 3.84, 5.1], [7.43, 4.72, 12.98], [7.07, 0.38, 6.84], [10.44, 0.42, 7.85], [6.98, 1.16, 13.99], [6.05, 1.96, 4.59], [11.83, 5.38, 4.79], [4.37, 14.24, 12.15]], "S": [[12.06, 1.64, 8.77], [5.07, 0.03, 14.24], [11.64, 3.25, 7.55], [13.89, 5.6, 5.7], [8.71, 4.22, 1.98], [9.68, 4.8, 13.14], [11.59, 6.86, 3.1], [11.16, 13.42, 14.38], [2.23, 13.68, 12.48], [6.64, 12.91, 7.86], [5.15, 1.5, 6.6], [5.44, 12.48, 11.22], [8.2, 0.52, 1.27], [6.96, 4.99, 2.78], [12.04, 5.7, 1.4], [11.4, 3.37, 3.93], [2.54, 3.76, 6.26], [6.18, 3.21, 14.03], [2.19, 6.96, 7.86], [6.92, 9.1, 4.77], [1.3, 4.15, 2.95], [9.65, 6.91, 9.67], [9.21, 11.7, 5.64], [11.82, 9.4, 8.89], [7.24, 4.31, 10.77], [6.47, 6.44, 13.97], [7.67, 0.37, 4.68], [3.88, 4.15, 9.33], [0.78, 10.28, 10.1], [14.29, 1.79, 5.48], [5.02, 1.26, 10.63], [2.74, 13.24, 4.45], [9.44, 7.88, 0.7], [10.05, 9.95, 11.97], [4.9, 10.92, 2.64], [8.04, 9.96, 8.87], [11.13, 0.19, 5.71], [4.83, 1.56, 2.76], [0.72, 2.0, 0.36], [2.31, 2.92, 12.14]], "Se": [[10.38, 6.07, 6.51], [4.52, 10.1, 13.85], [6.94, 4.21, 4.83], [8.5, 1.76, 8.09], [1.88, 7.02, 11.84], [1.64, 1.1, 8.78], [11.67, 0.54, 1.41], [8.19, 0.55, 12.02], [8.83, 8.38, 3.99], [3.4, 4.85, 3.07], [0.71, 12.41, 9.39], [13.58, 0.66, 11.61], [10.37, 12.83, 9.01], [2.34, 8.26, 1.01], [0.08, 4.22, 9.36], [0.37, 9.82, 6.37]], "Te": [[11.94, 2.39, 12.52], [1.68, 11.69, 2.9], [10.24, 11.61, 1.16], [2.82, 10.23, 5.74], [3.9, 10.14, 8.3], [13.52, 4.56, 13.05], [6.38, 9.61, 1.18], [13.28, 6.44, 9.13], [7.57, 12.49, 1.16], [12.96, 8.89, 0.39], [6.84, 11.51, 4.31], [3.41, 7.23, 4.12], [14.31, 10.95, 13.76], [4.32, 6.82, 6.71], [7.64, 12.56, 12.26], [8.05, 8.2, 13.13], [3.18, 12.82, 8.73], [13.04, 10.33, 11.19], [12.8, 6.99, 11.84], [5.22, 9.35, 11.56], [2.18, 6.06, 14.16], [13.86, 12.15, 6.33], [7.3, 6.39, 9.56], [10.45, 8.57, 5.97], [4.31, 6.78, 11.08], [0.24, 8.12, 2.42], [13.44, 12.05, 3.57], [2.63, 1.05, 3.6], [14.18, 0.21, 1.73]]}}, "density": {"method": "The volume that VASP's r²SCAN+rVV10 gave after the learned potential's quench.", "known_error": "It was about 4% under the measured density in 32 chalcogenide glasses and films.", "g_per_cm3": 4.04}, "thermal_conductivity": {"method": "Calculated by the harmonic theory of Allen and Feldman, in r²SCAN+rVV10 without spin, by our plane-wave PAW DFT code. That relaxed the cell's atoms again at its volume, to 0.003 eV/Å, and found its force constants by perturbation theory, at 300 eV and Γ. They were interpolated to 4×4×4 wavevectors. The long-ranged forces of the Born charges are left out in this cell, where the filled and empty levels at that k-point, which may be a defect's, lie within 0.5 eV, and the levels there are smeared by 0.05 eV. A mode's diffusivity sums its couplings to the others by the heat flux, and we gave that sum's delta function a Gaussian's standard deviation of 0.44 meV, which is four spacings of the lower half of the modes. The modes have Bose–Einstein statistics, and the structure is frozen at every temperature. Anharmonicity, the long free paths of sound waves, any electrons' heat and a film's interfaces are left out.", "known_error": "It usually reads low, and it failed its check on changes. For about 35 chalcogenide glasses and films at room temperature, it gave a median of about 0.75 of the measured value, and 0.6 to 1.15 for eight in ten. Most bulk selenides read about 0.7, as did Ge₂Sb₂Te₅, the best-measured film, while one laboratory's films and two Te-rich glasses mostly read high. It followed the changes among bulk Ge–Ga–Se glasses, but among like tellurides it did worse than assuming none. Other temperatures are unchecked, and many such glasses soften or crystallise below 600 K.", "at_300_k_w_per_m_k": 0.137, "along_x_y_and_z_at_300_k_w_per_m_k": [0.122, 0.143, 0.145], "by_temperature_w_per_m_k": {"100 K": 0.123, "150 K": 0.13, "200 K": 0.134, "250 K": 0.136, "300 K": 0.137, "400 K": 0.138, "500 K": 0.138, "600 K": 0.138}}, "run_times": ["r²SCAN+rVV10 relaxation, perturbation theory and Allen–Feldman sums in our DFT code (100 atoms): 856 s on 16 vCPUs (AMD EPYC)."]}